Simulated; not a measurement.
{"material": "amorphous Hf₆₁Ti₃₉ oxide", "nominal_atomic_percent": {"Hf": 20.33, "O": 66.67, "Ti": 13.0}, "how_its_cells_were_made": "The learned potential PET-MAD-S 1.6 cooled 6 melts of about 100 atoms (starting temperature 4000 to 4400 K) at 87 to 97 K/ps, with its pressure corrected to DFT's, to 45% of their starting temperature, and then to 300 K in a few ps. VASP, in r²SCAN+rVV10 without spin, then relaxed each glass's atoms and volume at 0 K. Springs kept the hot anions from pairing. So fast a quench leaves more disorder than a real glass has, and the composition may really crystallise or unmix.", "cells": 6, "density": {"method": "The volume that VASP's r²SCAN+rVV10 gave after the learned potential's quench.", "known_error": "It was 4% from the measured density (root mean square) in 45 oxide glasses and dense films.", "g_per_cm3": 7.49}, "thermal_conductivity": {"method": "Calculated by the harmonic theory of Allen and Feldman, in r²SCAN+rVV10 without spin, by our plane-wave PAW DFT code. That relaxed each cell's atoms again at its volume, to 0.003 eV/Å, and found its force constants by perturbation theory, at 500 eV and Γ. They were interpolated to 4×4×4 wavevectors, with the long-ranged forces of the Born charges. A mode's diffusivity sums its couplings to the others by the heat flux, and we gave that sum's delta function a Gaussian's standard deviation of 1.1 to 1.2 meV, which is four spacings of the lower half of the modes. The modes have Bose–Einstein statistics, and the structure is frozen at every temperature. Anharmonicity, the long free paths of sound waves, any electrons' heat and a film's interfaces are left out.", "known_error": "It usually reads low, and it failed its check on films. For about 55 bulk oxide glasses at room temperature, it gave a median 0.8 of the measured value, and 0.65 to 1.1 for eight in ten. About a quarter of those were measured as diffusivities, which we multiplied by our own heat capacities. For 19 oxide and nitride films the median was 0.8 too, but that range was 0.5 to 1.6, and it predicted the changes between one laboratory's films no better than assuming none. In–Zn and In–Ga–Zn oxides read 0.45 to 0.75, and no oxide of Hf or Zr could be checked. Other temperatures are nearly unchecked, and the cold values can be much lower still, as Si₃N₄'s was at 100 K.", "numerical_tests": "In tests on three to fourteen oxide cells each, other k-points, a higher cutoff or HSE06 moved the value at 300 K by under 2%. Twice the atoms moved Al₂O₃'s by 2%, and SiO₂'s by −1 ± 8%. VASP's force constants, with our own sum, agreed within 3% in two cells.", "cautions": ["Some of these results are doubtful; see the notes after them."], "at_300_k_w_per_m_k": 0.889, "its_standard_error_over_the_cells": 0.01, "by_cell_at_300_k_w_per_m_k": {"1": 0.85, "2": 0.933, "3": 0.886, "4": 0.879, "5": 0.906, "6": 0.882}, "thermal_diffusivity_at_300_k_mm2_per_s": 0.341, "by_temperature_w_per_m_k": {"100 K": 0.397, "150 K": 0.575, "200 K": 0.713, "250 K": 0.815, "300 K": 0.889, "400 K": 0.984, "500 K": 1.04, "600 K": 1.07}, "notes_on_the_results": {"cautions": ["In cells 2 and 6, some interpolated modes away from Γ are imaginary, and are left out.", "In cell 6, halving or doubling the Gaussian changes the value at 100 K by 11%."]}}, "minimum_thermal_conductivity": {"method": "Cahill and Pohl's formula, for comparison, with the speeds of sound from Voigt's averages of VASP's r²SCAN+rVV10 elastic constants. For those a learned potential proposed how the ions follow a strain.", "known_error": "For about 75 oxides and nitrides, the value at 300 K was a median 1.0 times the measured one, and 0.7 to 1.6 for eight in ten. Such cells' Young's moduli average about a fifth under the measured ones, so the speeds are probably a tenth low.", "longitudinal_and_transverse_speeds_km_per_s": [5.23, 2.73], "at_300_k_w_per_m_k": 1.0, "at_high_temperature_w_per_m_k": 1.1}, "thermodynamics": {"method": "Our harmonic sums over the same r²SCAN+rVV10 modes of our DFT code, at constant volume.", "known_error": "They weren't checked against measurements. They leave out anharmonicity, expansion, the glass transition and the configurational entropy.", "heat_capacity_j_per_g_k": {"100 K": 0.136, "150 K": 0.211, "200 K": 0.27, "250 K": 0.315, "300 K": 0.348, "400 K": 0.391, "500 K": 0.415, "600 K": 0.43}, "vibrational_entropy_at_300_k_j_per_k_and_mole_of_atoms": 18.9, "zero_point_energy_mev_per_atom": 70.9}, "vibrations": {"method": "Our sums over the same harmonic r²SCAN+rVV10 modes and Allen–Feldman diffusivities of our DFT code, with the cells pooled. A participation ratio is 1 where all atoms share a mode's energy equally.", "known_error": "They weren't checked against measurements. In four cells of various glasses, VASP's wavenumbers agreed within about 5 cm⁻¹ (root mean square). So small a cell describes the lowest band poorly, and overstates a localised mode's participation ratio.", "columns": ["per cent of the modes", "their mean diffusivity in mm²/s", "per cent of the conductivity at 300 K", "their mean participation ratio at Γ", "per cent of the infrared intensity at Γ, by the Born charges of every cell"], "by_wavenumber_per_cm": {"0 to 50": [1.4, 0.988, 5.5, 0.14, 0.2], "50 to 100": [6.9, 0.457, 12.3, 0.19, 0.7], "100 to 150": [8.7, 0.358, 11.9, 0.24, 1.5], "150 to 200": [8.0, 0.333, 9.9, 0.35, 3.3], "200 to 250": [7.9, 0.298, 8.5, 0.41, 7.1], "250 to 300": [8.1, 0.319, 8.8, 0.41, 8.9], "300 to 350": [7.6, 0.315, 7.8, 0.39, 11.8], "350 to 400": [7.5, 0.326, 7.4, 0.4, 11.1], "400 to 450": [7.4, 0.326, 6.8, 0.39, 12.5], "450 to 500": [7.1, 0.297, 5.5, 0.36, 9.4], "500 to 550": [6.7, 0.284, 4.5, 0.32, 8.8], "550 to 600": [5.3, 0.292, 3.4, 0.31, 7.4], "600 to 650": [4.3, 0.297, 2.5, 0.3, 5.9], "650 to 700": [3.2, 0.285, 1.6, 0.29, 3.8], "700 to 750": [3.2, 0.327, 1.7, 0.29, 2.6], "750 to 800": [3.0, 0.281, 1.2, 0.24, 2.2], "800 to 850": [2.3, 0.217, 0.6, 0.14, 1.6], "850 to 900": [1.2, 0.167, 0.2, 0.08, 1.0], "900 to 950": [0.3, 0.092, 0.0, 0.05, 0.3]}}, "dielectric_response": {"method": "Perturbation theory in r²SCAN+rVV10 by our DFT code, on a shifted 2×2×2 mesh, with the ions' part from the harmonic modes at Γ. One soft mode can dominate that part in a cell, so these are medians over every cell.", "known_error": "These weren't themselves checked against measurements. In 356 oxide cells both constants were a median 2% above those of a method in VASP, whose static constant erred by about 25% against measured oxides. That one was 1.6 to 1.8 times too high for five of nine films with much La or Zr, and only 0.4 to 0.6 of the four highest measured constants, those of Nb₂O₅, SrTa₂O₆, LaLuO₃ and a bismuth borate.", "electronic_dielectric_constant": 4.84, "static_dielectric_constant": 24.4, "mean_born_charges_e": {"Hf": 5.22, "O": -2.56, "Ti": 4.91}}, "run_times": ["r²SCAN+rVV10 relaxation, perturbation theory with a field and Allen–Feldman sums in our DFT code, 6 runs (99 to 102 atoms): 652 to 796 s each on 16 vCPUs (AMD EPYC)."]}